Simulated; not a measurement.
{"formula": "LaCrC2", "space_group": "Amm2", "property": "magnetic ground state among collinear orders", "method": {"name": "r²SCAN", "program": "dft", "known_error": "On metals of V to Ni other than oxides and halides in our tests, it told rightly whether a magnet has a net moment or is an antiferromagnet in 82 of 96, made strong magnets' net moments 14% too large on average, and gave moments to 13 of 22 that have no magnetic order. Its competing phases and elements may have used any of our builds. Put on one zero, their energies agreed within 0.13 meV per atom in nine of ten, but about one magnetic run in fifty ended in another state."}, "notes": ["The moments are spins alone, and a site's is that within a sphere whose radius is about 0.4 of its atom's shortest bond.", "r²SCAN puts the magnetic metals Cr, Fe and Co too low in energy beside many of their compounds, so one that has been made can seem unstable, most of all where that element is among its competing phases.", "Plain r²SCAN's moments in the antiferromagnetic metals that we tested were about right where the measured ones are large, but 1 to 2 μB too high where those are about 2 μB or less. Plain r²SCAN also gives moments, small or large, to many metals that have no magnetic order."], "caution": "Some of these results are doubtful; see the notes after them.", "values": {"magnetic_order": "antiferromagnetic", "kind_of_order_is_decided_in_this_method": true, "net_moment_μB_per_formula_unit": 0.0, "site_moments_μB": {"La": [0.08, -0.08, 0.0], "Cr": [2.03, -2.03], "C": [0.09, -0.09]}, "list_of_orders": [{"order": "the ground state's order (spins opposed in none of the Cr–Cr pairs at 3.85 Å, half at 4.12 Å and none at 4.71 Å)", "energy_meV_per_magnetic_atom": -12.1}, {"order": "parallel spins", "energy_meV_per_magnetic_atom": 0}, {"order": "spins opposed in half of the Cr–Cr pairs at 3.85 Å, none at 4.12 Å and none at 4.71 Å", "energy_meV_per_magnetic_atom": 6.5}, {"order": "spins opposed in none of the Cr–Cr pairs at 3.85 Å, all at 4.12 Å and none at 4.71 Å", "energy_meV_per_magnetic_atom": 24}, {"order": "spins opposed in all of the Cr–Cr pairs at 3.85 Å, none at 4.12 Å and none at 4.71 Å", "energy_meV_per_magnetic_atom": 92}]}, "structure": {"cell": {"a": 4.034, "b": 4.741, "c": 6.182}, "sites": [["La", "2a", 0, 0, 0], ["Cr", "2b", 0.5, 0, 0.4089], ["C", "4e", 0.5, 0.1509, 0.7231]], "relaxed_in": "r²SCAN", "starting_structure": "a calculated one from the Alexandria database"}, "ground_state": {"method": "r²SCAN", "program": "dft", "energy_above_hull_meV_per_atom": 85}, "notes_on_the_results": {"notes": ["By their coarse meshes of k-points, the list's energies can be several meV off.", "Spins are parallel out to 3.90 Å, and opposed in half of the Cr–Cr pairs at 4.03 Å and in none at 4.74 Å. The spins form (100) layers 4.0 Å apart, two up and two down.", "This is the lowest state found from 15 collinear starts. The list's distances and energies, per Cr, are from rougher runs with fewer k-points, on the structure relaxed from parallel spins. With the two compared states relaxed and with the full k-points, this state lies 31 meV per Cr below parallel spins. The list leaves out further states, from +140 up.", "In its magnetic order, a distortion shifts atoms by up to 0.02 Å, which is averaged out in the structure that is given."]}}